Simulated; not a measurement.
{"formula": "BaCu2SnS4", "space_group": "P3_121", "property": "refractive index and optical absorption", "method": {"name": "r²SCAN by independent particles, moved to HSE06's gap, without excitons, local fields, phonons or spin–orbit coupling", "program": "dft", "known_error": "In our tests on 54 crystals with direct gaps over 1.2 eV, it missed the refractive index measured below the gap by 3% on average, while Abbe numbers were about a quarter too high, and absorption near the edge was often only half the measured."}, "notes": ["The onsets share the error of HSE06's gap. In our tests on 80 compounds of Cu or Ag, HSE06 missed the measured gap by 0.35 eV on average, and was usually too narrow.", "The remaining notes are on the crystal's structure and ground state.", "r²SCAN puts Cu's and Ag's filled d levels too high, so such a compound's gap is typically 0.6 to 1.1 eV too narrow, and can close."], "caution": "Some of these results are doubtful; see the notes after them.", "structure": {"cell": {"a": 6.389, "c": 15.718}, "sites": [["Ba", "3a", 0.4261, 0, "1/3"], ["Cu", "6c", 0.0635, 0.4321, 0.4214], ["Sn", "3b", 0.2945, 0, "5/6"], ["S", "6c", 0.0601, 0.5582, 0.0469], ["S", "6c", 0.1124, 0.7653, 0.502]], "relaxed_in": "r²SCAN", "starting_structure": "a calculated one from the Materials Project"}, "values": {"refractive_index_at_long_wavelengths": 2.63, "electronic_permittivity": 6.9, "refractive_index_at_589_nm": 2.98, "birefringence_at_long_wavelengths": 0.053, "birefringence_at_589_nm": 0.003, "abbe_number": null, "onset_of_direct_absorption_at_1_per_μm_eV": 1.64, "onset_above_band_gap_eV": 0.03, "onset_of_direct_absorption_at_10_per_μm_eV": 2.51, "direct_absorption_at_589_nm_per_μm": 5.8, "efficiency_of_an_ideal_solar_cell_0.5_μm_thick_by_direct_absorption_percent": 28.7}, "measured": ["Measured on Cu2BaSnS4 (trigonal P31): electronic permittivity 4.8 (film, spectroscopic ellipsometry)."], "ground_state": {"method": "r²SCAN", "program": "dft", "energy_above_hull_meV_per_atom": 0, "magnetic_order": "none"}, "notes_on_the_results": {"notes": ["Every transition is moved up by 0.85 eV, which makes the least direct gap 1.62 eV, as in HSE06. That is also its band gap, to within 0.02 eV.", "The transition across r²SCAN's least direct gap, at Γ, is allowed: its Kane energy 2|p|²/m is 2.65 eV, as a mean over polarisations (4.0 across c and 0.00 along c). That is summed over the 2 transitions within about 0.03 eV of the lowest.", "Some polarisation reaches 1 per μm at 1.63 eV, and at 1.83 eV all of them do, a spread of 0.21 eV. By axis, it is first reached at 1.63 eV across c and 1.83 eV along c.", "Up to 9 eV, the mean ε₂, smoothed, has peaks of 5.4 at 3.1 eV, 4.9 at 4.1 eV, 6.1 at 5.2 eV and 7.2 at 7.5 eV.", "Light of 589 nm lies above the direct gap, so the index there is the real part of a complex one, which we haven't tested and which can change fast with the wavelength. The mean index rises by 0.2903 from 656 to 486 nm, for an Abbe number of 6.8, which doesn't count, since the crystal absorbs at or near those wavelengths.", "Sunlight (AM1.5G) offers 25.3 mA/cm² above the band gap of 1.60 eV, of which a film 500 nm thick on a mirror, with no reflection at its front, absorbs 23.9. With only the radiative loss of a perfect absorber with that gap, a film's efficiency would be 28.7%. That is as uncertain as the absorption near the edge.", "The shift exceeds the gap that it corrects, so the strength of the absorption near the edge is uncertain."]}, "run_times": {"this_property": ["HSE06 single point with band energies (24 atoms, 36 k-points, bands at 1 k-point): 1.7 min on 16 vCPUs (Intel Xeon).", "r²SCAN single point with independent-particle optics, 2 runs (24 atoms, 72 k-points): 83 s (1 k-point for the optics, 50 empty bands) and 36 min (118 empty bands) on 4 vCPUs.", "Together these used 2.9 vCPU-hours."]}}